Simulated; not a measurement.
{"step": "WOCl4* + SiI3* → WOCl3* + SiClI3*", "face": "tetragonal WSi₂(112)", "about": "Part of a network of reactions for the thermal atomic layer deposition of WSi2 on itself. The slab was cut from the crystal at rev-vdW-DF2's lattice (a = 3.226, c = 7.858 Å), and is 8.4 Å thick, with its lowest 57% of atoms held and Si outermost. In rev-vdW-DF2 it had the lowest surface energy of 19 endings of 9 low-index faces that aren't polar, each in its smallest cell, at chemical potentials midway between those of the film's equilibria with its two neighbouring solids. In rev-vdW-DF2's tests of this slab with Cl, CO and an adatom, a finer k-mesh than the energies' moved an energy of adsorption by up to 0.005 eV (0.3%), a wider cell (where the site was the same) by 0.04 eV (2.4%), and more held layers by 0.09 eV (5.5%), where the percentages are of those energies' mean size. Its outer atoms shift off their symmetric places, in patterns that lie within 0.02 eV a cell of one another. The film is taken to be this form of the crystal, though it may grow in another, or be amorphous.", "method": "Plane-wave PAW DFT in our DFT code. rev-vdW-DF2 made the structures and vibrations, from starts that learned potentials proposed, and r²SCAN+rVV10, optB88-vdW and RPBE are single points on those structures. optB88-vdW is close kin to rev-vdW-DF2, so their agreement shows little, and RPBE has no dispersion, so it binds large fragments too weakly. A star marks what is adsorbed. Each fragment is alone in its cell on a clean face, where a film that grows is crowded and rough. Energies are electronic, with no zero-point energy unless they say so. The slab is W32Si80, with its lowest 64 atoms held, in a cell of 1.66 nm² by 27.5 Å, with a dipole correction. Its k-mesh is 2×2 shifted for structures and 3×3 shifted for energies, which are extrapolated from a Gaussian smearing of 0.2 eV. Each energy had a search for lower electronic states. rev-vdW-DF2's also tested for a magnet, and the other methods have spin only where it found one. Wavenumbers are with the slab held still, so by the reduced mass the stretch of a bond to one of its atoms is too low, by up to about half where that atom is much the lighter. Reactants and products are each at their lowest found, and apart, from runs that aren't among those timed here. For a metal complex that any cycle doses, a whole silane, H2, O2, O3 and N2O, that is only among the forms in which it lands from the gas. Atoms count as bonded within 1.22 times the sum of their covalent radii plus 0.1 Å, and hollows of different stacking aren't told apart.", "search": "The learned potential PET-MAD began 36 scans and 80 guesses with the bonds half made, and refined the lowest. Another learned potential climbed from 32 copies of the lowest tops. DFT tried 4 of the lowest paths, and a lower one may exist. Moves between sites and conformers are taken to be faster than the step. One calculator jumped between all these structures, which is the likely cause of any warning on its trajectory's energy.", "known_errors": ["Against 15 barriers of small molecules on Ru, Rh, Ir and NiAl, derived from measurements (three are those of functionals that match molecular beams, one of them RPBE), the mean absolute error was 0.41 eV (46% of the mean size) in rev-vdW-DF2, 0.50 (55%) in r²SCAN+rVV10, 0.35 (39%) in optB88-vdW and 0.16 (18%) in RPBE. On average rev-vdW-DF2 put the 7 from the gas 0.56 eV (77%) too low, the 5 splittings on the surface 0.29 eV (31%) too low and the 3 recombinations 0.28 eV (22%) too high. In rev-vdW-DF2, 29 differences between them of over 0.2 eV (0.87 on average) were 58% off, and 86% had the right sign. So rev-vdW-DF2 missed our pass mark (0.2 eV and 25%, with differences under 50% off and 85% right in sign). RPBE met it. Trends between faces are barely tested. No measured case had a halogen, a precursor or a large ligand, or was on Mo or a silicide.", "In all 26 whole reactions that were checked against tabulated enthalpies (of metal halides, carbonyls and RuO₄), all four methods put the way from the gaseous precursor to the film too far uphill, by a mean 1.6 to 1.9 eV a molecule (47% to 57% of the mean size). Their spread doesn't show this error, and how it's shared among the steps is unknown.", "A random 162 steps were searched again on PET-MAD alone, about three times as hard and from another seed. In rev-vdW-DF2 its top was over 0.1 eV lower (about 14% of a typical barrier) in 24, and that much higher in 11. Only 10 of the lower ones were converged saddles that lead to the products, and those were at most 0.5 eV lower.", "As a test of the program alone, VASP made r²SCAN+rVV10 single points on the same structures for 1099 steps of smaller fragments without spin. Its barriers differed from our DFT code's by a mean 0.004 eV (0.6% of their mean size), and by at most 0.03."], "outcome": "On the lowest proposed path DFT couldn't converge this step's saddle, so the barrier is only an estimate, which may be too high or too low. The top is no stationary point: DFT relaxed it with its reacting coordinates held where PET-MAD's path was highest, and with springs on any other bond within the adsorbate that was about to part. ", "reaction_energy_eV": {"r²SCAN+rVV10": 0.12, "optB88-vdW": 0.14, "RPBE": 0.37, "signs": "too near zero to tell"}, "in_rev-vdW-DF2": {"apart": {"WOCl4*": "W to 1 Si and 1 W; Cl to 1 Si; O to 1 Si", "SiI3*": "Si to 1 Si", "WOCl3*": "W to 5 Si and 2 W; Cl to 1 Si (×2); O to 1 Si and 1 W", "SiClI3*": "Cl to 1 Si; I to 1 Si"}, "at_the_top": {"bonds_to_the_slab_Å": {"O6–Si(s)": [1.72], "Si8–Si(s)": [2.39]}, "own_bonds_Å": {"W1–Cl2": 2.31, "W1–Cl3": 2.24, "W1–Cl4": 2.62, "W1–Cl5": 2.3, "W1–O6": 1.82, "I7–Si8": 2.48, "Si8–I9": 2.54, "Si8–I10": 2.48}, "bader_charge_e": -1.29, "bader_charges_e": {"W1": 2.13, "Cl2": -0.51, "Cl3": -0.41, "Cl4": -0.6, "Cl5": -0.49, "O6": -1.25, "I7": -0.4, "Si8": 1.05, "I9": -0.41, "I10": -0.41}, "work_function_eV": {"clean": 4.64, "with_it": 5.07}, "moment_of_the_cell_μB": 1.08, "largest_move_of_a_slab_atom_Å": 0.28, "wavenumbers_cm-1": "21i 9 21 24 35 37 46 52 57 60 70 72 77 80 88 116 125 128 146 153 174 296 299 319 345 357 374 395 396 719", "structure_Å": "W1 0.00 0.00 2.83; Cl2 1.72 -1.54 2.75; Cl3 -0.73 0.14 4.94; Cl4 -1.54 -2.06 2.34; Cl5 1.53 1.72 2.96; O6 -1.09 0.92 1.70; I7 -4.04 -4.11 3.74; Si8 -4.87 -2.17 2.44; I9 -7.39 -2.38 2.71; I10 -4.45 0.09 3.36; Si(s) -1.28 1.08 0.00; Si(s) -4.43 -2.15 0.09"}}, "notes": ["SiClI3* is taken as it lands from the gas, with no full bond from its Si to the slab. A form with one may be much lower, and may be the one in which it lands on another face.", "Whatever has over nine atoms other than H is in a wider cell than the rest. Each energy is taken against its own cell's clean slab.", "Past the top further bonds part, to give WOCl3* + SiClI2* + I*, so the path doesn't end at the equation's products, and any backward rate follows only from detailed balance."], "doubts": ["Some of these results are doubtful; see the notes after them."], "notes_on_the_results": {"doubts": ["WOCl3* moves an atom of the slab by 1.48 Å, so it doesn't simply lie on the face as that was cut."]}, "run_times": ["a search for a fragment's poses with the learned potential PET-MAD (118 atoms): 1,365 s on 16 vCPUs (AMD EPYC).", "a search for a step's saddles with the learned potential PET-MAD (122 atoms): 4,430 s on 16 vCPUs (AMD EPYC).", "rev-vdW-DF2 search for a saddle and its ends in our DFT code, with the learned potential PET-MAD choosing the steps, 2 runs (122 atoms): 3,079 to 11,901 s each on 16 vCPUs (AMD EPYC, Intel Xeon).", "rev-vdW-DF2 relaxation of a slab in our DFT code (112 atoms): 51 s on 16 vCPUs (AMD EPYC).", "rev-vdW-DF2 single point on a slab in our DFT code, with a search for lower electronic states, 2 runs (112 atoms): 35 to 368 s each on 16 vCPUs (AMD EPYC).", "r²SCAN+rVV10 single point on a slab in our DFT code, with a search for lower electronic states (112 atoms): 165 s on 16 vCPUs (AMD EPYC).", "optB88-vdW single point on a slab in our DFT code, with a search for lower electronic states (112 atoms): 110 s on 16 vCPUs (AMD EPYC).", "RPBE single point on a slab in our DFT code, with a search for lower electronic states (112 atoms): 62 s on 16 vCPUs (AMD EPYC).", "searches for saddles and their ends with a learned potential, and not DFT (122 atoms): 31 s on one shared H100.", "rev-vdW-DF2 single point on a slab in our DFT code, with a search for lower electronic states (122 atoms): 328 s on 32 vCPUs (Intel Xeon).", "r²SCAN+rVV10 single point on a slab in our DFT code, with a search for lower electronic states (122 atoms): 982 s on 32 vCPUs (Intel Xeon).", "optB88-vdW single point on a slab in our DFT code, with a search for lower electronic states (122 atoms): 677 s on 32 vCPUs (Intel Xeon).", "RPBE single point on a slab in our DFT code, with a search for lower electronic states (122 atoms): 436 s on 32 vCPUs (Intel Xeon).", "rev-vdW-DF2 force constants of an adsorbate by finite differences in our DFT code, 2 runs (122 atoms): 940 to 3,765 s each on 16 vCPUs (AMD EPYC, Intel Xeon)."]}